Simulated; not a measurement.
{"formula": "Cu2Au2In", "space_group": "C2/m", "property": "optical response and colour of a metal", "method": {"name": "r²SCAN", "program": "dft", "known_error": "In our tests on 21 metals, its reflectance near 633 nm missed the measured one by 4 percentage points in the median, but by 19 to 28 in copper, TiN and AuAl₂, and in an earlier test by 38 in VN."}, "notes": ["The spectrum is that of independent particles, without local fields or spin–orbit coupling. The free electrons' damping isn't calculated, but taken as 0.1 eV. The transitions between bands are smeared by 0.1 eV, and their lifetimes, which would smooth peaks and dips, are left out.", "A reflectance is a flat surface's at normal incidence, and the colour is that of its mirror reflection in daylight. They and ε are means over polarisations. The film is free-standing and has that mean ε, and the sunlight is AM1.5G. The sphere is far smaller than the wavelength, and a value for a range is a mean over photon energy.", "r²SCAN puts the filled d bands of Cu and Au too high, so any transitions from them begin too low, in a true metal by some tenths of an eV.", "The lowest plasmon is taken as the first energy at which ε₁ rises through zero with an ε₂ under 2, or under 5 if that zero is sharp."], "values": {"unscreened_plasma_energy_of_free_electrons_eV": 8.34, "least_unscreened_plasma_energy_over_polarisations_eV": 7.98, "polarisation_of_plasmon_and_onset": "none, as they are those of the mean ε", "lowest_plasmon_eV": null, "interband_onset_eV": null, "reflectance_percent": {"450 nm": 59, "550 nm": 61, "633 nm": 72, "650 nm": 74}, "permittivity_at_633_nm": {"ε1": -11, "ε2": 8.8}, "interband_ε2": {"0.5 eV": 68, "0.75 eV": 25, "1 eV": 20, "1.25 eV": 9.1, "1.5 eV": 5.2, "2 eV": 8.2, "3 eV": 8.4, "5 eV": 5.3}, "plasmonic_quality_−ε1/ε2_at_633_nm": 1.2, "colour_CIELAB": {"L*": 83, "a*": 5, "b*": 4, "C*": 6}, "sunlight_absorbed_by_an_opaque_piece_percent": 22, "daylight_through_a_10_nm_film_percent": 36, "width_of_hyperbolic_range_eV": 0.0, "absorption_of_a_small_sphere_in_water_um2_per_um3": {"400 to 700 nm": 23, "700 to 1350 nm": 1.7}, "mean_interband_ε2_from_800_to_2500_nm": 21}, "structure": {"cell": {"a": 9.003, "b": 3.996, "c": 6.239, "beta": 134.88}, "sites": [["Cu", "4i", 0.4012, 0, 0.2123], ["Au", "4i", 0.2018, 0, 0.6188], ["In", "2a", 0, 0, 0]], "relaxed_in": "r²SCAN", "starting_structure": "a calculated one from the Alexandria database"}, "ground_state": {"method": "r²SCAN", "program": "dft", "energy_above_hull_meV_per_atom": 65, "magnetic_order": "none"}, "notes_on_the_results": {"notes": ["The free electrons' plasma energy is 8.34 eV (8.8 at 61° from c, 8.2 along b and 8.0 at 16° from a). The mean ε₁ first rises through zero at 9.48 eV, but with an ε₂ of 2.4 that is too damped to count as a plasmon. With such a loss a zero counts only if its width is under a fifth of its energy, and this one's width is more than that energy. The mean ε has no plasmon up to 20 eV.", "Up to 8 eV, the mean ε₂ of the transitions between bands has a local peak of 10 at 2.5 eV. It is already over 1 at 0.3 eV, the lowest energy that is looked at, so no onset is given.", "At 633 nm, depending on the polarisation, the reflectance runs from 68 to 76%, a contrast of 8 points.", "The absorption of a small sphere of it in water has no strong, clear peak between 0.5 and 5 eV, but rises to 83 μm² per μm³ by 5 eV. The sphere's plasmon needs ε₁ near −3.5 and a small ε₂."]}, "run_times": {"this_property": ["r²SCAN single point with independent-particle optics (5 atoms, 768 k-points, 384-point k-mesh for the optics, 71 bands, k·p interpolation between the k-points): 80 s on 4 vCPUs (AMD EPYC)."]}}